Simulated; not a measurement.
{"formula": "Ni2Mn3V(PO4)6", "space_group": "P1", "property": "electric field gradients and quadrupole couplings", "method": {"name": "r²SCAN+U (U = 2.4 eV on Ni, 1.7 eV on Mn and 1 eV on V)", "program": "our DFT code", "known_error": "In our tests on 74 crystals, none a known magnet or with a U, 83 quadrupole couplings lay typically 10% from the measured ones, but small ones can be far off, and in four salts with nearly degenerate d orbitals Fe's Mössbauer splittings were mostly 1.6 to 3 times too large."}, "notes": ["The gradients are for atoms at rest. Vzz is the tensor's principal value of largest size. A coupling is the size of eQVzz/h, for the isotope's tabulated quadrupole moment Q (Stone, IAEA, INDC(NDS)-0833, 2021). A site's number counts its element's sites in the structure's order.", "The gradients are those of the magnetic state, whose order, uneven filling of the orbitals or slight distortion can give a site a gradient or an asymmetry that the structure's symmetry forbids. Where it makes a site's atoms differ, the largest is given. An NQR line leaves out the hyperfine field of that order, which would split it.", "The remaining notes are on the crystal's structure and ground state.", "In our tests on oxides, the gap in r²SCAN with a U missed measured ones by 0.5 eV on average, and was about as often too wide as too narrow.", "r²SCAN+U can choose the wrong magnetic order, or give one to a crystal that really has none.", "With a U, an order of the d orbitals can distort a crystal far more than it really does."], "caution": "Some of these results are doubtful; see the notes after them.", "structure": {"cell": {"a": 8.205, "b": 8.419, "c": 8.422, "alpha": 119.93, "beta": 90.02, "gamma": 118.47}, "sites": [["Ni", "1a", 0, 0, 0], ["Ni", "1a", 0.4991, 0.9918, 0.4964], ["Mn", "1a", 0.135, 0.7087, 0.8563], ["Mn", "1a", 0.3608, 0.2832, 0.6421], ["Mn", "1a", 0.8561, 0.2787, 0.1405], ["V", "1a", 0.6435, 0.7117, 0.3595], ["P", "1a", 0.0443, 0.7781, 0.5355], ["P", "1a", 0.2474, 0.4965, 0.0409], ["P", "1a", 0.4567, 0.213, 0.2543], ["P", "1a", 0.545, 0.7972, 0.7549], ["P", "1a", 0.7475, 0.4922, 0.9559], ["P", "1a", 0.9523, 0.1991, 0.4526], ["O", "1a", 0.0461, 0.8137, 0.7354], ["O", "1a", 0.0846, 0.316, 0.0614], ["O", "1a", 0.1173, 0.1734, 0.4865], ["O", "1a", 0.188, 0.6251, 0.0089], ["O", "1a", 0.2435, 0.9419, 0.5466], ["O", "1a", 0.2586, 0.0552, 0.1005], ["O", "1a", 0.3066, 0.3687, 0.8794], ["O", "1a", 0.3805, 0.8215, 0.8152], ["O", "1a", 0.4085, 0.6707, 0.2406], ["O", "1a", 0.449, 0.1738, 0.4165], ["O", "1a", 0.5115, 0.4463, 0.3337], ["O", "1a", 0.525, 0.5895, 0.7019], ["O", "1a", 0.5634, 0.8326, 0.5887], ["O", "1a", 0.5871, 0.3087, 0.7581], ["O", "1a", 0.6139, 0.1784, 0.1773], ["O", "1a", 0.6726, 0.6019, 0.114], ["O", "1a", 0.7484, 0.984, 0.9171], ["O", "1a", 0.7515, 0.0096, 0.4251], ["O", "1a", 0.8197, 0.3764, 0.9976], ["O", "1a", 0.8883, 0.8169, 0.4948], ["O", "1a", 0.9087, 0.6815, 0.948], ["O", "1a", 0.9375, 0.1644, 0.2501], ["O", "1a", 0.9752, 0.4076, 0.6066], ["O", "1a", 0.9901, 0.5484, 0.3769]], "relaxed_in": "r²SCAN+U (U = 2.4 eV on Ni, 1.7 eV on Mn and 1 eV on V)", "starting_structure": "a calculated one from the Materials Project"}, "values": {"sites": {"Ni1": {"Vzz_1e21_V_per_m2": -3.62, "asymmetry": 0.91, "isotope": "61Ni", "quadrupole_coupling_size_MHz": 14.2, "highest_NQR_line_MHz": 7.99}, "Ni2": {"Vzz_1e21_V_per_m2": 3.52, "asymmetry": 0.97, "isotope": "61Ni", "quadrupole_coupling_size_MHz": 13.8, "highest_NQR_line_MHz": 7.91}, "Mn1": {"Vzz_1e21_V_per_m2": -8.64, "asymmetry": 0.25, "isotope": "55Mn", "quadrupole_coupling_size_MHz": 69.0, "highest_NQR_line_MHz": 20.4}, "Mn2": {"Vzz_1e21_V_per_m2": -8.35, "asymmetry": 0.13, "isotope": "55Mn", "quadrupole_coupling_size_MHz": 66.7, "highest_NQR_line_MHz": 19.9}, "Mn3": {"Vzz_1e21_V_per_m2": 0.97, "asymmetry": 0.48, "isotope": "55Mn", "quadrupole_coupling_size_MHz": 7.75, "highest_NQR_line_MHz": 2.23}, "V": {"Vzz_1e21_V_per_m2": -10.6, "asymmetry": 0.24, "Vzz_axis": "at 59° to its shortest bond (to O)", "isotope": "51V", "quadrupole_coupling_size_MHz": 13.3, "highest_NQR_line_MHz": 2.83}, "P1": {"Vzz_1e21_V_per_m2": 2.05, "asymmetry": 0.85}, "P2": {"Vzz_1e21_V_per_m2": 1.71, "asymmetry": 0.22}, "P3": {"Vzz_1e21_V_per_m2": -2.01, "asymmetry": 0.9}, "P4": {"Vzz_1e21_V_per_m2": -2.67, "asymmetry": 0.94}, "P5": {"Vzz_1e21_V_per_m2": 1.4, "asymmetry": 0.06}, "P6": {"Vzz_1e21_V_per_m2": -2.79, "asymmetry": 0.83}, "O1": {"Vzz_1e21_V_per_m2": 10.1, "asymmetry": 0.99, "isotope": "17O", "quadrupole_coupling_size_MHz": 6.22, "highest_NQR_line_MHz": 1.65}, "O2": {"Vzz_1e21_V_per_m2": -11.0, "asymmetry": 0.86, "isotope": "17O", "quadrupole_coupling_size_MHz": 6.8, "highest_NQR_line_MHz": 1.84}, "O3": {"Vzz_1e21_V_per_m2": 11.1, "asymmetry": 0.17, "isotope": "17O", "quadrupole_coupling_size_MHz": 6.85, "highest_NQR_line_MHz": 2.04}, "O4": {"Vzz_1e21_V_per_m2": 11.2, "asymmetry": 0.19, "isotope": "17O", "quadrupole_coupling_size_MHz": 6.96, "highest_NQR_line_MHz": 2.07}, "O5": {"Vzz_1e21_V_per_m2": 10.1, "asymmetry": 0.57, "isotope": "17O", "quadrupole_coupling_size_MHz": 6.26, "highest_NQR_line_MHz": 1.78}, "O6": {"Vzz_1e21_V_per_m2": 10.5, "asymmetry": 0.48, "isotope": "17O", "quadrupole_coupling_size_MHz": 6.47, "highest_NQR_line_MHz": 1.86}, "O7": {"Vzz_1e21_V_per_m2": 11.2, "asymmetry": 0.17, "isotope": "17O", "quadrupole_coupling_size_MHz": 6.96, "highest_NQR_line_MHz": 2.08}, "O8": {"Vzz_1e21_V_per_m2": 11.0, "asymmetry": 0.19, "isotope": "17O", "quadrupole_coupling_size_MHz": 6.81, "highest_NQR_line_MHz": 2.03}, "O9": {"Vzz_1e21_V_per_m2": 9.55, "asymmetry": 0.69, "isotope": "17O", "quadrupole_coupling_size_MHz": 5.91, "highest_NQR_line_MHz": 1.65}, "O10": {"Vzz_1e21_V_per_m2": -10.1, "asymmetry": 0.94, "isotope": "17O", "quadrupole_coupling_size_MHz": 6.24, "highest_NQR_line_MHz": 1.67}, "O11": {"Vzz_1e21_V_per_m2": 10.0, "asymmetry": 0.21, "isotope": "17O", "quadrupole_coupling_size_MHz": 6.19, "highest_NQR_line_MHz": 1.84}, "O12": {"Vzz_1e21_V_per_m2": 9.27, "asymmetry": 0.19, "isotope": "17O", "quadrupole_coupling_size_MHz": 5.74, "highest_NQR_line_MHz": 1.71}, "O13": {"Vzz_1e21_V_per_m2": 9.18, "asymmetry": 0.77, "isotope": "17O", "quadrupole_coupling_size_MHz": 5.68, "highest_NQR_line_MHz": 1.56}, "O14": {"Vzz_1e21_V_per_m2": 9.86, "asymmetry": 0.98, "isotope": "17O", "quadrupole_coupling_size_MHz": 6.11, "highest_NQR_line_MHz": 1.62}, "O15": {"Vzz_1e21_V_per_m2": 12.4, "asymmetry": 0.22, "isotope": "17O", "quadrupole_coupling_size_MHz": 7.69, "highest_NQR_line_MHz": 2.28}, "O16": {"Vzz_1e21_V_per_m2": 10.1, "asymmetry": 0.18, "isotope": "17O", "quadrupole_coupling_size_MHz": 6.26, "highest_NQR_line_MHz": 1.87}, "O17": {"Vzz_1e21_V_per_m2": -11.2, "asymmetry": 0.79, "isotope": "17O", "quadrupole_coupling_size_MHz": 6.95, "highest_NQR_line_MHz": 1.9}, "O18": {"Vzz_1e21_V_per_m2": 9.26, "asymmetry": 0.76, "isotope": "17O", "quadrupole_coupling_size_MHz": 5.73, "highest_NQR_line_MHz": 1.58}, "O19": {"Vzz_1e21_V_per_m2": 12.4, "asymmetry": 0.22, "isotope": "17O", "quadrupole_coupling_size_MHz": 7.67, "highest_NQR_line_MHz": 2.28}, "O20": {"Vzz_1e21_V_per_m2": 9.89, "asymmetry": 0.19, "isotope": "17O", "quadrupole_coupling_size_MHz": 6.12, "highest_NQR_line_MHz": 1.82}, "O21": {"Vzz_1e21_V_per_m2": 10.0, "asymmetry": 0.92, "isotope": "17O", "quadrupole_coupling_size_MHz": 6.21, "highest_NQR_line_MHz": 1.66}, "O22": {"Vzz_1e21_V_per_m2": -11.2, "asymmetry": 0.77, "isotope": "17O", "quadrupole_coupling_size_MHz": 6.9, "highest_NQR_line_MHz": 1.9}, "O23": {"Vzz_1e21_V_per_m2": 9.16, "asymmetry": 0.12, "isotope": "17O", "quadrupole_coupling_size_MHz": 5.67, "highest_NQR_line_MHz": 1.7}, "O24": {"Vzz_1e21_V_per_m2": 12.7, "asymmetry": 0.19, "isotope": "17O", "quadrupole_coupling_size_MHz": 7.88, "highest_NQR_line_MHz": 2.35}}}, "ground_state": {"method": "r²SCAN+U", "program": "our DFT code", "energy_above_hull_meV_per_atom": 54, "magnetic_order": "ferrimagnetic"}, "notes_on_the_results": {"notes": ["By Löwdin's projections, V's d orbitals hold 3.08 electrons, and dxy + dx²−y² − (dxz + dyz)/2 − dz² is −0.61, with z along the axis of Vzz. These counts move charge from anions to cations, so they compare only between sites with like neighbours, and to about 0.03 electron. A positive imbalance makes Vzz more positive, but uneven p orbitals, which aren't counted, often outweigh it.", "The gradient at Ni1 and Ni2 is less sure than the known error says. In our repeats of gradients over 0.3 × 10²¹ V/m² that passed our other checks, our DFT code's and VASP's sizes differed by over a quarter at 17 of 48 sites of Ni and 12 of 44 of Ir, against 4% of all others.", "Where the asymmetry is near 1, Vzz's sign and axis say little.", "The remaining notes are on the crystal's structure and ground state.", "The crystal's relaxation began in space group R3 with 36 atoms in the primitive cell, and didn't keep that symmetry.", "In rougher runs, whose k-points may differ, another magnetic order lies only 3.7 meV per Ni or Mn or V atom above the one that is given, and has a gap in r²SCAN+U that is about 0.3 eV wider.", "The electrons with a U may settle in several states, and this is the lowest that a search found in this cell."]}, "run_times": {"this_property": ["Our DFT code, r²SCAN+U single point with electric field gradients (36 atoms, 144 k-points, spin-polarised): 5.0 min on 16 vCPUs (AMD EPYC).", "Our DFT code, r²SCAN+U single point (36 atoms, 144 k-points, spin-polarised): 4.7 min on 16 vCPUs (AMD EPYC).", "Together these used 2.6 vCPU-hours."]}}